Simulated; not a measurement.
{"formula": "NaFeO2", "space_group": "Pna2_1", "property": "relaxed structure and ground state", "method": {"name": "PBE+U (U = 3.5 eV on Fe)", "program": "dft", "in_general": "The crystal is relaxed with density functional theory in a plane-wave PAW code, using PBE+U, with spin. That is PBE, a GGA functional, with Dudarev's U of 2.4 eV on V, 2.8 eV on Cr, 3.9 eV on Mn, 3.5 eV on Fe, 3.32 eV on Co, 6.2 eV on Ni, 4.38 eV on Mo and 6.2 eV on W. DFT starts from a learned potential's guess (PET-MAD or PET-OMat) where that lies near the starting structure, and from the starting structure too where the guess goes far. A few collinear magnetic orders are tried wherever a moment survives, and the relaxation keeps the starting symmetry unless such an order, or an order of the orbitals, lowers it. All this is at 0 K, for perfectly ordered crystals, without zero-point energy, spin–orbit coupling or long-range dispersion forces. Each U acts on the metal's d orbitals, made orthogonal to its neighbours' orbitals. The values are those that Wang et al. use (2021, Sci. Rep. 11, 15496), but we refitted V's, Cr's and Fe's to measured enthalpies, since theirs act on other orbitals and are too strong on these. With a U the d electrons can settle in several states. So where a magnetic ion's electrons have a choice of orbitals, or a magnet has little or no gap, the DFT code searches for the lowest state within the cell. Where its orbitals have less symmetry than the crystal, the atoms are free to follow.", "caveats": ["The reference energies of O₂, F₂, Cl₂ and each metal with a U, and most values of U, were fitted to measured formation enthalpies, which may have included this crystal's."]}, "values": {"volume_Å3_per_atom": 14.09, "density_g_per_cm3": 3.27, "formation_energy_eV_per_atom": -1.797, "band_gap_eV": 2.89, "least_direct_gap_eV": 2.89, "magnetic_order": "antiferromagnetic", "net_spin_moment_μB_per_formula_unit": 0.0, "largest_atomic_spin_moment_μB": 3.59}, "structure": {"cell": {"a": 5.767, "b": 7.147, "c": 5.469}, "sites": [["Na", "4a", 0.0797, 0.1223, 0], ["Fe", "4a", 0.0682, 0.6269, 0.0119], ["O", "4a", 0.044, 0.5885, 0.3523], ["O", "4a", 0.1154, 0.1618, 0.4305]], "relaxed_in": "PBE+U (U = 3.5 eV on Fe)", "starting_structure": "a measured one from the Crystallography Open Database", "before_relaxation": {"space_group": "Pna2_1", "cell": {"a": 5.672, "b": 7.136, "c": 5.377}, "sites": [["Na", "4a", 0.084, 0.151, 0], ["Fe", "4a", 0.062, 0.63, 0.011], ["O", "4a", 0.043, 0.584, 0.35], ["O", "4a", 0.12, 0.153, 0.438]]}}, "measured": ["Measured at an unlisted temperature: a = 5.672 Å, b = 7.136 Å and c = 5.377 Å (Bertaut et al., Journal de physique, 1964; COD 1008191). The relaxed volume is 3.6% larger. In the measured cell, the relaxed fractional coordinates put every atom within 0.21 Å of its measured place."], "notes_on_the_results": {"notes": ["Relaxed NaFeO₂: space group Pna2_1, 16 atoms in the primitive cell, 14.09 Å³ per atom, 3.27 g/cm³", "Neighbours: Na has 4 O (2 at 2.33, 1 at 2.35 and 1 at 2.38 Å) [NaO₄ tetrahedron, angles 105 to 124°; 1 more O at 3.13 Å]. Fe has 4 O (1 at 1.88, 1 at 1.89 and 2 at 1.90 Å) [FeO₄ tetrahedron]. O1 has 2 Fe at 1.88 and 1.89 Å (127° apart) and 2 Na at 2.33 Å. O2 has 2 Fe at 1.90 Å (126° apart) and 2 Na at 2.35 and 2.38 Å. The shortest Na–Fe distance is 3.33 Å, Na–Na 3.37 Å and Fe–Fe 3.37 Å.", "DFT ends in this structure both from the starting structure and from a learned potential's guess.", "Formation energy: −1.797 eV per atom, from bcc Na (space group Im-3m), Fe's fitted energy and O₂'s fitted energy.", "Magnetism: antiferromagnetic, with no net moment. Spins are opposed in all of the Fe–Fe pairs at 3.38 Å. The spins form alternating (010) layers, 1.8 Å apart. The moments within atomic spheres, whose radii are about 0.4 of each atom's shortest bond and so grow with it, are Fe ±3.59 μB.", "This is the lowest state found from 14 collinear starts. On the structure relaxed from parallel spins, rougher runs with fewer k-points give the states these energies in meV per Fe, by the share of Fe–Fe pairs that are opposed: this order (all at 3.38 Å, all at 3.40 Å and all at 6.17 Å), −318; all at 3.38 Å, half at 3.40 Å and half at 6.17 Å, −246; half at 3.38 Å, all at 3.40 Å and none at 6.17 Å, −242; half at 3.38 Å, all at 3.40 Å and all at 6.17 Å, −242; parallel, 0. With each relaxed and with the full k-points, this state lies 338 meV per Fe below parallel spins. The list leaves out further states, from −170 up.", "Occupations of the d shells' natural orbitals, out of 1 for each spin, with U = 3.5 eV on Fe: Fe, majority 1.00 × 2, 0.99 × 3 and minority 0.24 × 3, 0.15, 0.14.", "Band gap (PBE+U): 2.89 eV, direct, at the zone-boundary point k = (0.5, 0.5, 0.5). Here k is in the reciprocal axes of the conventional cell."]}, "run_times": {"this_calculation": ["PBE+U single point, 20 runs: from 7 s (16 atoms, 36 k-points, light settings) to 27 s (16 atoms, 160 k-points, spin-polarised) on 4 vCPUs (AMD EPYC), summing to 4.6 min.", "PBE+U single point (16 atoms, 200 k-points, spin-polarised): 12 s on 16 vCPUs (AMD EPYC).", "PBE+U relaxation, 2 runs (16 atoms, spin-polarised, 5 steps): 18 s (36 k-points) and 19 s (48 k-points) on 4 vCPUs (AMD EPYC).", "PBE+U relaxation (16 atoms, 48 k-points, spin-polarised, 5 steps): 18 s on 16 vCPUs (AMD EPYC).", "PBE+U single point with band energies, 2 runs (16 atoms, 200 k-points, spin-polarised): 23 s (bands at 35 k-points) and 43 s (bands at 101 k-points) on 16 vCPUs.", "Together these used 46 vCPU-minutes."]}}